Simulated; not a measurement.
{"formula": "CsRb2U2O7", "space_group": "Cmcm", "property": "effective masses", "method": {"name": "r²SCAN+U without spin–orbit coupling or phonons, as the bare bands' conductivity masses, averaged over each edge's carriers at 300 K", "program": "The DFT code and BoltzTraP2 26.3.1"}, "notes": ["A carrier's mass is the harmonic mean over directions.", "The distance to the next band is the least at one k-point, among the states within 0.1 eV of the edge.", "A density-of-states mass is that of one band with both spins which would hold as many carriers.", "The moments are held in their order, which a real crystal may have lost at 300 K. Another order, even of nearly the same energy, can halve or double a heavy mass.", "Values are capped at 50 mₑ. A heavier mass is only rough, and the interpolation's noise can make it far too light.", "These masses can depend strongly on the U, and with the same U two codes differed by a quarter in one of our tests. Real carriers in such a crystal may hop as small polarons, which are left out.", "In reality an actinide's 5f bands are much changed by spin–orbit coupling and by correlation, which are left out, so the figures for any edge that is made of them are only a rough guide.", "Coordinates of k are in the reciprocal axes of the conventional cell.", "The remaining notes are on the crystal's structure and ground state.", "The ground state's moments on uranium are the spins alone, without the orbital moments that spin–orbit coupling brings. The real moments on uranium, and their order, may be quite different, or they may vanish.", "In our tests on UO₂, CeO₂ and CeF₃, the gap in r²SCAN+U was about 1 to 3 eV too narrow (against the measured gaps in Chen and Kaltsoyannis, J. Phys. Chem. C 126, 11426, 2022; Lukens et al., Chemical Science, 2023; and Itoh et al., Journal of Luminescence, 2009).", "With spin–orbit coupling a gap in r²SCAN+U is usually too narrow, so it needn't be nearer the real one than the gap without.", "r²SCAN+U can choose the wrong magnetic order, or give one to a crystal that really has none.", "With a U, an order of the f orbitals can distort a crystal far more than it really does."], "caution": "Some of these results are doubtful; see the notes after them.", "structure": {"cell": {"a": 6.181, "b": 22.936, "c": 6.181}, "sites": [["Cs", "4c", 0, 0.2501, 0.25], ["Rb", "4c", 0, 0.0584, 0.25], ["Rb", "4c", 0, 0.442, 0.25], ["U", "4c", 0, 0.652, 0.25], ["U", "4c", 0, 0.8463, 0.25], ["O", "4c", 0, 0.5665, 0.25], ["O", "4c", 0, 0.7575, 0.25], ["O", "4c", 0, 0.9302, 0.25], ["O", "16h", 0.2481, 0.1525, 0.5014]], "relaxed_in": "r²SCAN+U (U = 1 eV on uranium)", "starting_structure": "a calculated one from the Alexandria database"}, "values": {"electron_mass_mₑ": "over 50", "electron_masses_by_direction_mₑ": {"along c": "over 50", "along a": "over 50", "along b": "over 50"}, "electron_density_of_states_mass_mₑ": 31, "effective_density_of_conduction_states_at_300_K_per_cm3": 4.3e+21, "conduction_bottom_at": "zone-boundary point k = (0, 1, 0)", "distance_to_the_next_conduction_band_of_its_spin_eV": 0.0, "distance_to_the_conduction_bottom_of_the_other_spin_eV": 0.03, "hole_mass_mₑ": "over 50", "hole_masses_by_direction_mₑ": {"along c": "over 50", "along a": "over 50", "along b": "over 50"}, "hole_density_of_states_mass_mₑ": 29, "effective_density_of_valence_states_at_300_K_per_cm3": 3.9e+21, "valence_top_at": "zone-boundary point k = (0.5, 0.5, 0.5)", "distance_to_the_next_valence_band_of_its_spin_eV": 0.0, "distance_to_the_valence_top_of_the_other_spin_eV": 0.79}, "ground_state": {"method": "r²SCAN+U", "program": "dft", "energy_above_hull_meV_per_atom": 56, "magnetic_order": "ferromagnetic"}, "notes_on_the_results": {"notes": ["Electrons, whose edge lies at the zone-boundary point k = (0, 1, 0): 1300 mₑ along c, 1500 along a and 39000 along b, with a harmonic mean of 2100. Their density-of-states mass, that of one band with both spins which would hold as many carriers as all their valleys do, is 30.8 mₑ. At the edge's own wavevector, the next band of its spin lies 0.01 eV higher. Among the states within 0.1 eV of the edge, that vertical distance falls to zero. The other spin's edge lies about 0.03 eV higher.", "Holes, whose edge lies at the zone-boundary point k = (0.5, 0.5, 0.5): 1100 mₑ along c, 1200 along a and over 100000 along b, with a harmonic mean of 1700. Their density-of-states mass, that of one band with both spins which would hold as many carriers as all their valleys do, is 28.8 mₑ. Two bands of one spin meet at the edge, to within 5 meV. The other spin's edge lies about 0.79 eV lower.", "The gap of these bands, 1.50 eV, is well under HSE06's, 2.95, so their edges may be other states than the real ones, or have other shapes.", "The remaining notes are on the crystal's structure and ground state.", "The crystal's relaxation began in space group I4/mmm with 12 atoms in the primitive cell, and didn't keep that symmetry."], "on_the_method": {"known_error": "We have no test on magnets or on bands as narrow as its electrons' and holes', whose masses depend strongly on the functional and the U, and whose real carriers often hop as small polarons."}}, "run_times": {"this_property": ["r²SCAN+U single point with band energies, 5 runs (24 atoms, 120 k-points, spin-polarised): from 72 s (bands at 1 k-point) to 6.7 min (bands at 320 k-points) on 16 vCPUs (Intel Xeon), summing to 16 min.", "BoltzTraP2, band interpolation and Boltzmann transport (24 atoms, 18 bands, 63 irreducible k-points): 3 s on 4 vCPUs (AMD EPYC).", "Together these used 4.3 vCPU-hours."]}}